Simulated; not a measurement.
{"formula": "CdPuF5", "space_group": "C2/c", "property": "relaxed structure and formation energy", "method": {"name": "r²SCAN", "program": "dft", "known_error": "On compounds of Pa to Cm in our tests, with or without rVV10, it missed over 50 measured formation enthalpies by 0.07 to 0.08 eV per atom and 147 volumes by 2.2% on average."}, "notes": ["A learned potential took the relaxation's first steps, and DFT finished it. No distortion of lower symmetry was looked for, except any that an order of spins or orbitals brings, so the crystal may be unstable against one.", "The values with spin–orbit coupling rest on a further run, with no atom moved and the spins started along c. All the others leave it out. With Pa to Cm we haven't tested the coupling's effect on the formation energy against measurement, and it can differ much between functionals and between programs.", "The hull is built from a list of measured and predicted phases of these elements, in the same method. Most of those were relaxed by a learned potential and then loosely by DFT, which in a few left the potential's cell as it was.", "In our tests the cohesive energies of Th to Cm missed by up to 1 eV per atom.", "The density takes Pu's mass number as 244.", "A label such as F1 counts that element's sites, in the structure's order.", "The formation energy is relative to hcp Cd, distorted δ-Pu (not its usual form, antiferromagnetic in r²SCAN, unlike the real metal) and F₂ molecules.", "Our list of phases has no other structure of this formula, so none was compared.", "A partly filled 5f shell has several states in r²SCAN, and a calculation can end in one that is up to 0.1 eV per atom above the lowest, with another gap and another ranking of the magnetic orders.", "The moments on plutonium are the spins alone, without the orbital moment, which opposes the spin and is usually as large or larger. The real moments on plutonium, and their order, may be quite different, or they may vanish. With five 5f electrons plutonium's real moment is about 1 μB at most, and with six it is zero, so a larger spin here doesn't mean a larger real moment.", "Plutonium has no stable isotope, so this crystal is radioactive.", "With spin–orbit coupling a gap in r²SCAN is usually too narrow, so it needn't be nearer the real one than the gap without.", "r²SCAN can choose the wrong magnetic order, or give one to a crystal that really has none."], "caution": "Some of these results are doubtful; see the notes after them.", "structure": {"cell": {"a": 9.637, "b": 7.137, "c": 8.069, "beta": 114.35}, "sites": [["Cd", "4a", 0, 0, 0], ["Pu", "4e", 0, 0.4563, 0.25], ["F", "4e", 0, 0.1231, 0.25], ["F", "8f", 0.0083, 0.319, 0.9701], ["F", "8f", 0.2467, 0.0239, 0.6296]], "relaxed_in": "r²SCAN", "before_relaxation": {"source": "a calculated one from the Alexandria database", "space_group": "C2/c", "cell": {"a": 9.705, "b": 7.239, "c": 8.122, "beta": 114.13}, "sites": [["Cd", "4a", 0, 0, 0], ["Pu", "4e", 0, 0.4582, 0.25], ["F", "4e", 0, 0.1267, 0.25], ["F", "8f", 0.0081, 0.3202, 0.9684], ["F", "8f", 0.2492, 0.0244, 0.6314]]}}, "values": {"formation_energy_eV_per_atom": -3.34, "energy_above_hull_meV_per_atom": 125, "cohesive_energy_eV_per_atom": 4.58, "band_gap_eV": 1.14, "gap_is_direct": true, "least_direct_gap_eV": 1.14, "density_g_per_cm3": 5.93, "volume_Å3_per_atom": 18.06, "magnetic_order": "ferromagnetic", "kind_of_order_is_decided_in_this_method": false, "net_moment_μB_per_formula_unit": 5.0, "formation_energy_with_spin_orbit_eV_per_atom": -3.317, "band_gap_with_spin_orbit_eV": 0.83, "dimensions_of_bonding": 3, "is_polar": false, "nearest_neighbours_Å": {"Cd–F": 2.17, "Pu–F": 2.23}, "neighbours": {"Cd": "6 F (2 at 2.17, 2 at 2.20 and 2 at 2.29 Å) [CdF₆ octahedron, angles 73 to 107°]", "Pu": "7 F at 2.23 to 2.49 Å [distorted PuF₇ pentagonal bipyramid]", "F1": "2 Cd at 2.20 Å and 1 Pu at 2.38 Å", "F2": "1 Cd at 2.29 Å and 2 Pu at 2.37 and 2.49 Å", "F3": "1 Cd at 2.17 Å and 1 Pu at 2.23 Å"}, "shortest_distances_of_other_pairs_Å": {"Cd–Pu": 3.83}, "lowest_mixture_of_other_formulas": [{"formula": "PuF3", "space_group": "P6_3cm", "share_of_atoms": 0.571, "formation_energy_eV_per_atom": -4.194, "structure_is_by_analogy": true}, {"formula": "CdF2", "space_group": "Fm-3m", "share_of_atoms": 0.429, "formation_energy_eV_per_atom": -2.495, "structure_is_from": "the Materials Project"}], "energy_above_that_mixture_meV_per_atom": 125}, "notes_on_the_results": {"notes": ["The lowest orders that were compared lie within 1 meV per magnetic atom of each other, so in this method the crystal would order only below about 10 K, if at all, unless other pairs of spins couple more strongly.", "Through its 6 F, Cd shares edges with 2 Pu, and corners with 2 Cd (Cd–F–Cd 133°) and 4 Pu. Through its 7 F, Pu shares edges with 2 Cd and 2 Pu, and corners with 4 Cd.", "The magnetic order is undecided, since the lowest states are too close to rank with confidence.", "The gap depends on the order: in r²SCAN and on the same k-points, another state, with opposed spins and no net moment, has a gap that is 0.08 eV wider.", "The band gap is direct, at the zone-boundary point k = (0.5, 0.5, 0). Both edges of the gap belong to the majority spin. The valence bands are as high at Γ, to within 0.01 eV. r²SCAN puts the filled 5f levels of plutonium too high and the empty ones too low, so the real gap may be much wider than r²SCAN's, as it was by 1.5 to 2 eV in our tests of three dioxides. Here k is in the reciprocal axes of the conventional cell.", "A run with spin–orbit coupling can settle in several states, so it was started both afresh and from the saved density of a run without the coupling. The start from the density gives the values with the coupling, since it ended 127 meV per Pu atom below the fresh start, which had a gap of 0.80 eV. These starts can't rule out a still lower state. Each run that read the density was on the DFT code, and its time includes a repeat of the run that saved it."]}, "run_times": {"relaxation_and_ground_state": ["The learned potential PET-OMat, first guess at the structure, which DFT may not use (14 atoms): 11 s on 4 vCPUs (AMD EPYC).", "r²SCAN single point, 9 runs (spin-polarised): from 42 s (14 atoms, 36 k-points, light settings) to 74 s (14 atoms, 30 k-points, light settings) on 4 vCPUs (Intel Xeon), summing to 8.1 min.", "r²SCAN single point, 8 runs (spin-polarised): from 18 s (28 atoms, 15 k-points, light settings) to 86 s (14 atoms, 144 k-points) on 16 vCPUs, summing to 6.5 min.", "r²SCAN relaxation (14 atoms, 75 k-points, spin-polarised, 7 steps): 2.1 min on 16 vCPUs (Intel Xeon).", "r²SCAN single point with band energies, 2 runs (14 atoms, 144 k-points, spin-polarised): 64 s (bands at 21 k-points) and 94 s (bands at 107 k-points) on 16 vCPUs (Intel Xeon).", "r²SCAN single point with band energies (14 atoms, 30 k-points, bands at 14 k-points, spin-polarised): 79 s on 4 vCPUs (Intel Xeon).", "r²SCAN+SOC single point with band energies, 2 runs (14 atoms, 30 k-points): 37 s (bands at 14 k-points) and 6.8 min (with a search for the band edges over many further k-points) on 16 vCPUs.", "r²SCAN+SOC single point with band energies, 2 runs (14 atoms, 30 k-points): 6.1 min (bands at 14 k-points) and 17 min (with a search for the band edges over many further k-points) on 4 vCPUs (Intel Xeon).", "Together these used 7.1 vCPU-hours."]}}